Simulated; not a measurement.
{"formula": "Sb2S3", "space_group": "Pnma", "property": "a dopant's or impurity's charge states, levels and formation energy", "of": {"defect": "Hf on Sb's site", "site": ["Sb", "4c", 0.3524, 0.25, 0.9652]}, "series": ["Guests on Sb's site in Sb2S3 (Pnma)", "Hf on Sb's site in different crystals"], "results": {"r²SCAN+rVV10": {"method": {"name": "r²SCAN+rVV10 supercell at one k-point, searched from several starting structures in PBEsol, corrected for its size, and set against HSE06's band edges, with the energies of the states that are stable or nearly so from a larger supercell of 120 atoms at four k-points", "program": "VASP 6.6.1 for the supercells and the alignment of the band edges, and our DFT code for the host's permittivities, gap in HSE06 and competing phases, with our own scripts for the search, the relaxations and the size correction", "known_error": "As it's run here, against 33 measured levels of 4d and 5d metals on a site (21 in Si or Ge), this method was 0.18 eV off on average, or 14% of the gap (35% at worst), and mostly too high, where guessing mid-gap is 26% off. Any that it didn't find in the gap (5) count as at its edge. That passed our mark. As it's run here, 16 levels of single donors were 0.12 eV from measured ones on average, or 39% of their mean depth. It gave no value for 4 more, which may be the harder ones. The tests of the method as it's run here weren't blind: the calculation, and our rules for which values count, were refined after results on those cases had been seen, though nothing was fitted to them. With earlier builds and no larger supercell, a blind test missed our pass mark on 20 donors, whose depths were 0.15 eV from measured ones on average (75% of the mean depth). Formation energies were checked only for 8 interstitial 3d metals in Si, and were 0.43 eV (16%) from measured ones on average, and mostly too low.", "formation_energies": "They are VASP's, all raised by 0.03 eV, which is our DFT code's difference from it on single points at a charge of +1, each with its own elements. That is because VASP's PAW files here are lighter."}, "values": {"host_band_gap_in_HSE06_eV": 1.83, "stable_charges": [1, -1], "further_charges_may_be_stable": true, "transition_levels": [{"charges": "+1/-1", "above_valence_band_eV": 1.43, "below_conduction_band_eV": 0.39}], "formation_energy_with_fermi_level_at_valence_band_top_eV": {"+1": -0.28, "0": 1.23, "-1": 2.58}, "formation_energy_with_fermi_level_in_mid_gap_eV": 0.63, "growth_for_these_energies": {"favours_the_defect": "most", "chemical_potentials_from_elements_at_0_K_eV": {"Hf": -4.35, "Sb": 0.0}, "in_equilibrium_with": ["elemental Sb", "solid HfS₂ from the Materials Project"]}, "capture_of_a_carrier": {"check_of_the_relaxation_energy": {"method": "r²SCAN+rVV10 in VASP, on its own structures, corrected for each cell's size", "in_the_first_supercell_at_one_k_point_eV": 0.66, "in_120_atoms_with_four_k_points_eV": 0.84}, "charge_before": -1, "captures": "hole", "zero_phonon_line_eV": 1.35, "relaxation_energy_eV": 0.66, "mean_phonon_energy_meV": null, "huang_rhys_factor": null, "classical_barrier_to_nonradiative_capture_eV": 0.18, "emission_peak_if_radiative_eV": 0.69, "emission_width_at_300_K_eV": null}}, "bader_charges": {"method": "Bader's partition of r²SCAN+rVV10's density in our DFT code, on VASP's structures and spins, in units of e. They are usually much smaller than formal charges.", "by_the_cell's_charge": {"+1": {"guest": 2.24, "atom_that_it_replaces": 1.29, "nearest_neighbours": [{"element": "S", "count": 6, "mean_charge": -0.95, "in_the_perfect_crystal": -0.86}]}, "−1": {"guest": 2.22, "atom_that_it_replaces": 1.29, "nearest_neighbours": [{"element": "S", "count": 7, "mean_charge": -0.95, "in_the_perfect_crystal": -0.86}]}}}, "second_code": {"method": "Our DFT code repeated the stable states in r²SCAN+rVV10 as single points on VASP's structures and spins, with its own PAW files and its own energies of the elements. It then searched each for a lower electronic state, with the spin free and the atoms held. The structures, the band edges, any change in a larger supercell and any hydrogen-like estimate are taken from the first calculation, so those aren't checked.", "levels_above_valence_band": {"(+1/−1)": {"VASP_eV": 1.43, "dft_eV": 1.44, "difference_as_percent_of_the_gap": 0.4}}, "formation_energy_from_the_elements_in_mid_gap": {"VASP_eV": -3.76, "dft_eV": -3.72, "difference_as_percent": 0.9}, "search_by_charge": {"+1": "It found no state more than 0.05 eV lower.", "−1": "It found no state more than 0.05 eV lower."}}}, "HSE06": {"method": {"name": "HSE06 supercell at one k-point, with the atoms relaxed from where r²SCAN+rVV10 left them after a search in PBEsol, and corrected for its size, with r²SCAN+rVV10's changes of energy in a larger supercell of 120 atoms at four k-points", "program": "Our DFT code, after the semilocal runs in VASP 6.6.1, with our own scripts for the search, the relaxations and the size correction", "known_error": "As it's run here, against 33 measured levels of 4d and 5d metals on a site (21 in Si or Ge), this method was 0.12 eV off on average, or 10% of the gap (32% at worst), and mostly too high, where guessing mid-gap is 26% off. Any that it didn't find in the gap (6) count as at its edge. That passed our mark. As it's run here, 19 levels of single donors were 0.10 eV from measured ones on average, or 32% of their mean depth. It gave no value for 1 more, which may be the harder ones. The tests of the method as it's run here weren't blind: the calculation, and our rules for which values count, were refined after results on those cases had been seen, though nothing was fitted to them. With an earlier build of VASP, no larger supercell and the atoms held, a blind test missed our pass mark on 20 donors, whose depths were 0.13 eV from measured ones on average (59% of the mean depth)."}, "values": {"host_band_gap_eV": 1.84, "stable_charges": [1, -1], "transition_levels": [{"charges": "+1/-1", "above_valence_band_eV": 1.46, "below_conduction_band_eV": 0.38}]}}, "DD-RSH-CAM": {"method": {"name": "DD-RSH-CAM supercell at one k-point, with the atoms relaxed from where r²SCAN+rVV10 left them after a search in PBEsol, and corrected for its size, with r²SCAN+rVV10's changes of energy in a larger supercell of 120 atoms at four k-points", "program": "Our DFT code, after the semilocal runs in VASP 6.6.1, with our own scripts for the search, the relaxations and the size correction", "known_error": "As it's run here, against 31 measured levels of 4d and 5d metals on a site (21 in Si or Ge), this method was 0.17 eV off on average, or 13% of the gap (32% at worst), and mostly too high, where guessing mid-gap is 25% off. Any that it didn't find in the gap (6) count as at its edge. That passed our mark. It gave no value for 2 more. As it's run here, 20 levels of single donors were 0.15 eV from measured ones on average, or 50% of their mean depth, and mostly too deep. The tests of the method as it's run here weren't blind: the calculation, and our rules for which values count, were refined after results on those cases had been seen, though nothing was fitted to them. With an earlier build of VASP, no larger supercell and the atoms held, a blind test missed our pass mark on 17 donors, whose depths were 0.19 eV from measured ones on average (79% of the mean depth)."}, "values": {"host_band_gap_eV": 1.81, "stable_charges": [1, -1], "transition_levels": [{"charges": "+1/-1", "above_valence_band_eV": 1.44, "below_conduction_band_eV": 0.38}]}}}, "agreement": "The functionals r²SCAN+rVV10, HSE06 and DD-RSH-CAM agree that this defect can turn positive (a donor level) or negative (an acceptor level), and that it is stable at a charge of +1 and −1. A level counts here however deep it is, and needn't dope the crystal. Further charges may be stable in r²SCAN+rVV10. The one level that can be compared is (+1/−1): r²SCAN+rVV10, HSE06 and DD-RSH-CAM put it 78%, 79% and 80% of the way up their gaps, and differ by 2% of the gap. These results aren't independent: the hybrids start from r²SCAN+rVV10's structures and spins, or from each other's, and try no other charge, and r²SCAN+rVV10 takes HSE06's band edges.", "formation_energy_from_the_elements_in_mid_gap": {"about": "The guest comes from its element at 0 K, and any atom that it replaces returns to its own, so no compound limits their chemical potentials. The Fermi level is in the middle of HSE06's gap, and each method has its own lowest charge there. The elements have r²SCAN's structures and magnetic orders in each method, but for weak moments and moves worth under 0.05 eV, and any change that r²SCAN found in a larger supercell is added in each. Unless it's noted otherwise, the r²SCAN and rev-vdW-DF2 values are VASP's, shifted by our DFT code's difference from it on single points in r²SCAN. The HSE06 value comes from the same code and supercells as its levels, with no dispersion forces. The rev-vdW-DF2 value comes from single points in VASP on r²SCAN's structures and spins, at each charge within 0.5 eV of the lowest in r²SCAN. HSE06's and rev-vdW-DF2's formation energies haven't been checked against measurements. HSE06's value rests on elemental Hf, and a hybrid is poorly suited to a metal with partly filled d bands.", "r²SCAN+rVV10": {"program": "VASP, shifted towards our DFT code", "charge": 1, "energy_eV": -3.72}, "HSE06": {"program": "our DFT code", "charge": 1, "energy_eV": -3.87, "by_charge_with_fermi_level_at_valence_band_top_eV": {"+1": -4.79, "−1": -1.88}}, "rev-vdW-DF2": {"program": "VASP, shifted towards our DFT code", "charge": 1, "energy_eV": -3.2}, "agreement": {"on_the_sign": "they agree", "spread_eV": 0.67, "spread_as_percent_of_the_mean_size": 19}}, "explaining_quantities": {"about": "These are for the first supercell, and the charges that came out stable, except those whose energy is only an estimate. Each functional relaxes from the last one's structure, and stops once it's predicted to gain under 8 meV more (16 in r²SCAN, after its first step), so distances may be a few hundredths of an Å off its own minimum, or still the last one's. One k-point can split bonds that should be equal, by as much as 6% for a soft centre in a narrow gap, and so a splitting of that size doesn't show a real distortion. A guest's move off its site may be false too. Orbitals are Kohn–Sham ones at the supercell's one k-point, which misses the band edges, and count from that functional's own valence-band top with no correction for the cell's charge, so they aren't transition levels. The nearest atoms needn't all be bonded.", "host_band_edges_on_r²SCAN+rVV10's_structure_with_the_mean_potentials_aligned": {"r²SCAN+rVV10": {"valence_band_top_eV": 0.0, "conduction_band_bottom_eV": 1.45}, "HSE06": {"valence_band_top_eV": -0.23, "conduction_band_bottom_eV": 1.6}}, "host_static_permittivity_in_r²SCAN_principal_values": [11.1, 76.5, 126.2], "r²SCAN+rVV10": {"moments_and_shares": "within VASP's atomic spheres", "nearest_atoms_of_the_replaced_atom_Å": {"S": [2.47, 2.68, 2.68, 2.84, 2.84]}, "by_charge": {"+1": {"nearest_atoms_Å": {"S": [2.49, 2.58, 2.6, 2.6, 2.6, 2.62]}, "guest_off_its_site_Å": 0.15, "largest_move_of_a_host_atom_Å": 0.79, "the_cell's_moment_μB": 0, "highest_filled_orbital": {"eV": -0.17, "percent_on_the_guest": 0}, "lowest_empty_orbital": {"eV": 1.68, "percent_on_the_guest": 7}}, "-1": {"nearest_atoms_Å": {"S": [2.6, 2.63, 2.63, 2.64, 2.64, 2.67, 2.68]}, "guest_off_its_site_Å": 0.3, "largest_move_of_a_host_atom_Å": 0.58, "the_cell's_moment_μB": 0, "highest_filled_orbital": {"eV": 0.32, "percent_on_the_guest": 3}, "lowest_empty_orbital": {"eV": 1.69, "percent_on_the_guest": 3}}}}, "HSE06": {"moments_and_shares": "Hirshfeld's and Voronoi's, in our DFT code", "nearest_atoms_of_the_replaced_atom_Å": {"S": [2.44, 2.67, 2.67, 2.82, 2.83]}, "by_charge": {"+1": {"nearest_atoms_Å": {"S": [2.48, 2.59, 2.59, 2.6, 2.6, 2.62]}, "guest_off_its_site_Å": 0.13, "largest_move_of_a_host_atom_Å": 0.84, "the_cell's_moment_μB": 0, "highest_filled_orbital": {"eV": -0.21, "percent_on_the_guest": 0}, "lowest_empty_orbital": {"eV": 2.17, "percent_on_the_guest": 3}}, "-1": {"nearest_atoms_Å": {"S": [2.59, 2.61, 2.64, 2.64, 2.64, 2.66, 2.68]}, "guest_off_its_site_Å": 0.32, "largest_move_of_a_host_atom_Å": 0.6, "the_cell's_moment_μB": 0, "highest_filled_orbital": {"eV": 0.29, "percent_on_the_guest": 2}, "lowest_empty_orbital": {"eV": 2.12, "percent_on_the_guest": 2}}}}, "DD-RSH-CAM": {"moments_and_shares": "Hirshfeld's and Voronoi's, in our DFT code", "nearest_atoms_of_the_replaced_atom_Å": {"S": [2.44, 2.67, 2.67, 2.82, 2.83]}, "by_charge": {"+1": {"nearest_atoms_Å": {"S": [2.49, 2.59, 2.6, 2.6, 2.61, 2.62]}, "guest_off_its_site_Å": 0.13, "largest_move_of_a_host_atom_Å": 0.82, "the_cell's_moment_μB": 0, "highest_filled_orbital": {"eV": -0.22, "percent_on_the_guest": 0}, "lowest_empty_orbital": {"eV": 2.14, "percent_on_the_guest": 3}}, "-1": {"nearest_atoms_Å": {"S": [2.59, 2.61, 2.64, 2.64, 2.64, 2.67, 2.68]}, "guest_off_its_site_Å": 0.32, "largest_move_of_a_host_atom_Å": 0.59, "the_cell's_moment_μB": 0, "highest_filled_orbital": {"eV": 0.29, "percent_on_the_guest": 2}, "lowest_empty_orbital": {"eV": 2.1, "percent_on_the_guest": 2}}}}}, "structure": {"host": {"relaxed_in": "r²SCAN+rVV10", "relaxed_by": "our DFT code", "cell": {"a": 11.467, "b": 3.841, "c": 11.223}, "sites": [["Sb", "4c", 0.029, 0.25, 0.1735], ["Sb", "4c", 0.3524, 0.25, 0.9652], ["S", "4c", 0.0497, 0.25, 0.6223], ["S", "4c", 0.2047, 0.25, 0.3092], ["S", "4c", 0.3759, 0.25, 0.561]], "starting_structure": "a calculated one from the Materials Project"}, "defect_in_r²SCAN+rVV10": {"supercell_vectors_Å": [[0.0, 0.0, -11.223], [0.0, -11.467, 0.0], [-11.522, 0.0, 0.0]], "the_16_nearest_atoms_from_the_guest_by_charge_Å": {"+1": [["S", -0.01, 2.24, -1.08], ["S", -1.86, -0.71, -1.63], ["S", -1.82, 0.92, 1.61], ["S", 1.16, -2.19, 0.77], ["S", 1.8, -0.62, -1.77], ["S", 1.76, 1.05, 1.63], ["S", -2.26, -2.62, 1.05], ["Sb", 3.76, -0.04, -0.03], ["Sb", -1.87, 3.26, 0.7], ["Sb", -3.93, -0.07, 0.0], ["Sb", 1.9, 3.37, 0.71], ["Sb", -1.96, 1.29, -3.22], ["Sb", 1.85, 1.38, -3.28], ["Sb", -0.28, -3.57, 2.24], ["S", -0.29, -1.67, 3.9], ["S", 3.79, 2.23, -1.01]], "-1": [["S", 1.64, -1.89, 0.73], ["S", -1.65, -1.89, 0.78], ["S", -1.81, -0.34, -1.88], ["S", 1.82, -0.34, -1.88], ["S", 0.01, 2.41, -1.09], ["S", -1.8, 1.29, 1.49], ["S", 1.82, 1.3, 1.48], ["Sb", 0.01, -3.21, 2.01], ["Sb", 3.82, 0.29, -0.21], ["Sb", -3.83, 0.29, -0.22], ["Sb", -1.81, 3.6, 0.52], ["S", 0.03, -1.39, 3.84], ["Sb", 1.85, 3.61, 0.5], ["Sb", 1.88, 1.68, -3.39], ["Sb", -1.88, 1.68, -3.39], ["Sb", 0.03, 2.29, 3.93]]}}}, "notes": {"on all the methods": ["Charges from +1 to −1 were calculated, in a supercell of 60 atoms whose images lie 11.2 Å apart. There, at one mean-value k-point, away from Γ, VASP relaxed 63 defect structures with PBEsol, and then, with r²SCAN+rVV10, the best at each charge that the defect held. A relaxation stops, often at its first step in the second functional, once it is predicted to gain under 4 meV more in the first or 8 meV in the second (16 after its first step), and that gain is counted. One that runs out of steps may have up to 50 meV left. The size correction (after Kumagai and Oba) uses a static permittivity of 11 to 126 by axis. Of the structures in PBEsol, 28 began from random distortions on the reported site, at charges of +1, 0 and −1, and four of these came to no usable end. Where PBEsol left other forms near the best there, the lowest few were relaxed in r²SCAN+rVV10 too. Last, three in PBEsol began from the best structure of a nearby charge. That stage, with its finds carried to nearby charges, lowered the first supercell's own state by 0.09 eV at +1. Since the first supercell's size can decide between close structures, three more of them, at a charge of −1, were relaxed in r²SCAN+rVV10 in a larger one too. No clearly lower state came of that. Each of two sites of Sb had its own search through the charges. The numbers here are for the site Sb2, on which the defect costs least in r²SCAN+rVV10, to within 0.05 eV, at a charge of −1.", "The levels on the other site are only for information, and are from r²SCAN+rVV10's energies in the first supercell, counted from HSE06's valence-band top. On Sb1 it costs 0.31 eV more in mid-gap, and has (+1/−1) at 1.27 eV.", "Only the nearest neighbours are listed, so longer bonds may be left out.", "An element's sites are numbered in the order in which the structure lists them.", "Every value leaves out spin–orbit coupling, which in r²SCAN+rVV10 narrows the host's gap by 0.06 eV (4%). It is strong in the 5d shell of Hf, so any level or spin that involves that shell is less sure.", "The host was relaxed with its symmetry kept. On a coarser k-mesh that both codes took, VASP's gap with the supercell's PAW files differs from our DFT code's in HSE06 by −0.042 eV (−2.3%), and in DD-RSH-CAM by −0.082 eV (−4.5%). The conduction-band bottom is set by our DFT code's gap, so depths below it from VASP's cells would change by as much against VASP's own.", "DD-RSH-CAM's share of exact exchange comes from the electronic permittivity in r²SCAN, and wasn't made self-consistent. Fitted to the screening in the random-phase approximation on r²SCAN's bands, its inverse range is 1.24 Å⁻¹.", "The search can still miss a lower structure. In 91 settled defects of a random sample, twelve further random starting structures at each charge that they held lowered the least energy at some Fermi level by over 0.1 eV in 11, in r²SCAN's first supercell. The median of those falls was 0.4 eV (17% of the gap), and the largest 1.9 eV. Counting unstable charges too, 27 of 424 states fell by over 0.1 eV. This record's values include no such further random structures.", "At a charge of +1, the stage with random starts replaced the search's earlier state, for a gain of under 0.5 eV. That earlier state didn't go on to any larger supercell or hybrid, where it could be the lower. ", "To scale any error here, 0.1 eV is 5.5% of this crystal's gap in HSE06. The tests and other runs of ours that the methods' notes cite mostly used earlier builds of the programs."], "on r²SCAN+rVV10": ["Aligned by the mean electrostatic potential, HSE06's valence-band top lies 0.23 eV below r²SCAN+rVV10's, and its conduction-band bottom 0.15 eV above r²SCAN+rVV10's, whose gap is 1.45 eV with the supercell's settings. Unless it is said below, a deep level stays put while those edges move, so its depth changes by that edge's shift.", "With r²SCAN+rVV10, VASP also relaxed the states that are stable or nearly so in a larger supercell, of 120 atoms whose images lie 16.0 Å apart, and corrected them likewise. That changed their energies by 0.00 eV at +1, −0.01 eV at 0 and +0.22 eV at −1. In that cell they and the perfect crystal were last relaxed with four k-points in place of one, which by itself changed their energies by up to 0.01 eV. The results include those changes, while the structures and the relaxation that follows a capture are the first cell's. Any other charge takes the change of the nearest one that was repeated. Counting from the valence-band top, the first cell alone gave (+1/−1) at 1.32 eV. A still larger cell might move (+1/−1) by up to as much again, either way.", "The level (+1/−1) takes more than one electron at once, but there the charge 0 lies 0.08 eV higher, so near that a negative U isn't shown.", "At a charge of +1, it has 6 S at 2.49 to 2.62 Å, where Sb had 5 S at 2.47 to 2.84 Å, and one S atom has moved 0.8 Å towards the defect's site. At a charge of −1, it has 7 S at 2.60 to 2.68 Å, where Sb had 5 S at 2.47 to 2.84 Å, and lies 0.3 Å off the site.", "At a charge of −1 the defect can capture a hole from the valence-band top, which frees 1.35 eV. The atoms then move, by 10.7 amu^½ Å in mass-weighted distance, and give 0.66 eV to phonons, so the emission peaks at 0.69 eV. Of that relaxation, 0.05 eV is the correction for the cell's size, mostly for the ions' polarisation beyond it. The motion and its forces are only those within the cell. The two states' parabolas cross 0.18 eV up, which is the classical barrier to capture without light. Any error in HSE06's gap passes into these energies. This capture is at the level (0/−1), 1.35 eV above the valence-band top and 0.48 eV below the conduction-band bottom. That isn't among the levels above, since the state at a charge of 0 misses being stable by 0.08 eV where it comes nearest. In that state, with one unpaired electron and 55% of the atoms' spin on one Sb, it has 6 S at 2.51 to 2.64 Å, where Sb had 5 S at 2.47 to 2.84 Å, and one S atom has moved 1.0 Å towards the defect's site. With the atoms held, the captured hole's level lies near its band as the supercell's own run has that, which needn't be at the edge from which these energies count. So it may be mixed with that band's states, which would weaken the forces, and the phonons' energy, the Huang–Rhys factor and any emission's width aren't settled. This isn't the light of a transition within Hf's own d or f shells, which wasn't calculated. In our tests of an earlier version of this method in GaN, emission peaks were 0.15 to 0.9 eV too low, or 4 to 26% of its gap.", "Where Hf has a partly filled d or f shell, its levels are less sure, since r²SCAN misplaces such a shell.", "With the Fermi level less than 0.28 eV above the valence-band top its energy is below zero, so it would form until it had pushed the Fermi level back.", "The chemical potentials rest on energies at 0 K in r²SCAN+rVV10, by our DFT code, of the elements, the host and any competing phases, each relaxed within its symmetry and searched for lower magnetic states in small cells. Those phases were picked from lists of known and predicted crystals by earlier calculations and learned potentials' estimates, so one may have been missed. Unmeasured cells that seem to be only the host with a little of the guest weren't counted."], "on HSE06": ["Our DFT code then relaxed the perfect cell and three of the defect's structures in HSE06, on the same lattice but without dispersion forces. The perfect cell's atoms moved by up to 0.03 Å, which gained 0.14 eV, and the defect's structures were given the same moves beforehand. The valence-band top and the gap of 1.84 eV are HSE06's by our DFT code for the crystal's own cell, whose atoms were relaxed likewise, but on a k-mesh and with its symmetry kept. That widened the gap by 0.01 eV.", "At each structure's end our DFT code searched for a lower electronic state, with the net spin free. The atoms were held in that search, so it can miss a state that is lower only once they have moved. For the states that count it found none more than 0.03 eV lower.", "With r²SCAN+rVV10, VASP also relaxed the states that are stable or nearly so in a larger supercell, of 120 atoms whose images lie 16.0 Å apart, and corrected them likewise. That changed their energies by 0.00 eV at +1, −0.01 eV at 0 and +0.22 eV at −1. In that cell they and the perfect crystal were last relaxed with four k-points in place of one, which by itself changed their energies by up to 0.01 eV. HSE06 wasn't run in that cell, and its energies at those charges are given the same changes. A still larger cell might move a level by up to as much again, either way. Any other charge takes the change of the nearest one that was repeated.", "As the Fermi level rises through the gap, the defect's charge goes from +1 to −1. (+1/−1) lies 1.46 eV above the valence-band top and 0.38 eV below the conduction-band bottom. It takes more than one electron at once (negative U), and there the charge 0 lies 0.14 eV higher.", "Counting from the valence-band top, the study from r²SCAN+rVV10's energies, in HSE06's gap of 1.83 eV on r²SCAN's structure, has (+1/−1) at 1.43 eV.", "At a charge of +1, it has 6 S at 2.48 to 2.62 Å, where Sb had 5 S at 2.43 to 2.83 Å, and one S atom has moved 0.8 Å towards the defect's site. At a charge of −1, it has 7 S at 2.59 to 2.68 Å, where Sb had 5 S at 2.43 to 2.83 Å, and lies 0.3 Å off the site.", "The defect's own relaxation in HSE06 gained 0.04 eV at +1, 0.03 eV at 0 and 0.03 eV at −1.", "The following capture's numbers are only for information, and aren't settled, since one of its two states isn't counted as stable. At a charge of −1 the defect can capture a hole from the valence-band top, which frees 1.32 eV. The atoms then move, by 11.1 amu^½ Å in mass-weighted distance, and give 0.75 eV to phonons, so the emission peaks at 0.56 eV. Of that relaxation, 0.04 eV is the correction for the cell's size, mostly for the ions' polarisation beyond it. The motion and its forces are only those within the cell. By the forces that set off that motion, the phonons' mean energy is 12 meV, and so the Huang–Rhys factor is 63. That makes the band 0.22 eV wide at half its height in the cold, and 0.47 eV at 300 K. The two states' parabolas cross 0.11 eV up, which is the classical barrier to capture without light. Any error in HSE06's gap passes into these energies. This capture is at the level (0/−1), 1.32 eV above the valence-band top and 0.52 eV below the conduction-band bottom. That isn't among the levels above, since the state at a charge of 0 misses being stable by 0.14 eV where it comes nearest. In that state, with one unpaired electron and 57% of the atoms' spin on one Sb, it has 6 S at 2.50 to 2.64 Å, where Sb had 5 S at 2.43 to 2.83 Å, and one S atom has moved 1.1 Å towards the defect's site.", "Where Hf has a partly filled d or f shell, its levels are less sure, since its starting structures and spins come from semilocal functionals, and a hybrid too can misplace such a shell."], "on DD-RSH-CAM": ["Our DFT code then relaxed the perfect cell and three of the defect's structures in DD-RSH-CAM, on the same lattice but without dispersion forces. The perfect cell's atoms moved by up to 0.03 Å, which gained 0.10 eV, and the defect's structures were given the same moves beforehand. The valence-band top and the gap of 1.81 eV are DD-RSH-CAM's by our DFT code for the crystal's own cell, whose atoms were relaxed likewise, but on a k-mesh and with its symmetry kept. That widened the gap by 0.01 eV. DD-RSH-CAM's share of exact exchange falls from 100% at short range to 9% at long range, which is the inverse of the crystal's electronic permittivity, and is half way between at 0.4 Å.", "At each structure's end our DFT code searched for a lower electronic state, with the net spin free. The atoms were held in that search, so it can miss a state that is lower only once they have moved. For the states that count it found none more than 0.03 eV lower.", "With r²SCAN+rVV10, VASP also relaxed the states that are stable or nearly so in a larger supercell, of 120 atoms whose images lie 16.0 Å apart, and corrected them likewise. That changed their energies by 0.00 eV at +1, −0.01 eV at 0 and +0.22 eV at −1. In that cell they and the perfect crystal were last relaxed with four k-points in place of one, which by itself changed their energies by up to 0.01 eV. DD-RSH-CAM wasn't run in that cell, and its energies at those charges are given the same changes. A still larger cell might move a level by up to as much again, either way. Any other charge takes the change of the nearest one that was repeated.", "As the Fermi level rises through the gap, the defect's charge goes from +1 to −1. (+1/−1) lies 1.44 eV above the valence-band top and 0.38 eV below the conduction-band bottom. It takes more than one electron at once (negative U), and there the charge 0 lies 0.14 eV higher.", "Counting from the valence-band top, the study from r²SCAN+rVV10's energies, in HSE06's gap of 1.8 eV, has (+1/−1) at 1.43 eV. That puts (+1/−1) 0.39 eV below HSE06's conduction-band bottom.", "At a charge of +1, it has 6 S at 2.49 to 2.62 Å, where Sb had 5 S at 2.44 to 2.83 Å, and one S atom has moved 0.8 Å towards the defect's site. At a charge of −1, it has 7 S at 2.59 to 2.68 Å, where Sb had 5 S at 2.44 to 2.83 Å, and lies 0.3 Å off the site.", "The defect's own relaxation in DD-RSH-CAM gained 0.03 eV at +1, 0.02 eV at 0 and 0.02 eV at −1.", "The following capture's numbers are only for information, and aren't settled, since one of its two states isn't counted as stable. At a charge of −1 the defect can capture a hole from the valence-band top, which frees 1.30 eV. The atoms then move, by 10.9 amu^½ Å in mass-weighted distance, and give 0.70 eV to phonons, so the emission peaks at 0.60 eV. Of that relaxation, 0.05 eV is the correction for the cell's size, mostly for the ions' polarisation beyond it. The motion and its forces are only those within the cell. By the forces that set off that motion, the phonons' mean energy is 12 meV, and so the Huang–Rhys factor is 59. That makes the band 0.21 eV wide at half its height in the cold, and 0.45 eV at 300 K. The two states' parabolas cross 0.13 eV up, which is the classical barrier to capture without light. Any error in DD-RSH-CAM's gap passes into these energies. This capture is at the level (0/−1), 1.30 eV above the valence-band top and 0.52 eV below the conduction-band bottom. That isn't among the levels above, since the state at a charge of 0 misses being stable by 0.14 eV where it comes nearest. In that state, with one unpaired electron and 55% of the atoms' spin on one Sb, it has 6 S at 2.50 to 2.64 Å, where Sb had 5 S at 2.44 to 2.83 Å, and one S atom has moved 1.0 Å towards the defect's site.", "Where Hf has a partly filled d or f shell, its levels are less sure, since its starting structures and spins come from semilocal functionals, and a hybrid too can misplace such a shell."]}, "run_times": ["HSE06 single point, with a search for lower states, in our DFT code, 2 runs (60 atoms): 132 to 364 s each on 8 vCPUs (AMD EPYC).", "HSE06 relaxation, with a search for lower states, in our DFT code (60 atoms): 11 s on one H100.", "HSE06 band edges of the host in our DFT code, 2 runs (20 atoms): 21 to 49 s each on 16 vCPUs (AMD EPYC, Intel Xeon).", "HSE06 relaxation of the host's own cell in our DFT code (20 atoms): 162 s on 8 vCPUs (Intel Xeon).", "HSE06 relaxation, with a search for lower states, in our DFT code, 3 runs (60 atoms): 393 to 1,592 s each on 8 vCPUs (Intel Xeon).", "DD-RSH-CAM single point, with a search for lower states, in our DFT code, 2 runs (60 atoms): 189 to 303 s each on 8 vCPUs (AMD EPYC).", "DD-RSH-CAM relaxation, with a search for lower states, in our DFT code, 4 runs (60 atoms): 157 to 2,102 s each on 8 vCPUs (AMD EPYC, Intel Xeon).", "DD-RSH-CAM band edges of the host in our DFT code, 2 runs (20 atoms): 25 to 55 s each on 16 vCPUs (AMD EPYC, Intel Xeon).", "DD-RSH-CAM relaxation of the host's own cell in our DFT code (20 atoms): 129 s on 8 vCPUs (AMD EPYC).", "HSE06 single point of a reference in our DFT code, 2 runs (2 atoms): 18 to 21 s each on 8 vCPUs (AMD EPYC).", "r²SCAN+rVV10 single point, with a search for lower states, in our DFT code, 3 runs (60 atoms): 113 to 154 s each on 8 vCPUs (Intel Xeon).", "r²SCAN+rVV10 single point of a reference in our DFT code, 2 runs (2 atoms): 6 to 22 s each on 8 vCPUs (Intel Xeon)."]}